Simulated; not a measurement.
{"formula": "Tb3CuSiS7", "space_group": "P6_3", "property": "phonon spectrum", "method": {"name": "harmonic phonons by finite displacements in r²SCAN", "program": "Our DFT code for the forces and phonopy 4.13 for the interpolation, with our own scripts for the force constants and sums", "known_error": "In our tests of r²SCAN on insulators without moments, the highest optical frequency at Γ, without any longitudinal shift, was typically 1.3% from the measured one (91 crystals) and the entropy at 298 K 1.2% (62), with nine in ten within about 6 and 4%, but one soft polar mode was 30% too low."}, "notes": ["The force constants are from frozen waves at 4 distinct wavevectors, on a superlattice that is at least 11 Å across.", "The LO–TO splitting is from Born charges and ε∞ found by perturbation theory in our DFT code with r²SCAN.", "The optical frequencies at Γ are without the shift of the longitudinal modes.", "The sums over the modes are given whether or not the crystal survives to each temperature, and leave out anharmonicity and thermal expansion.", "The sums also lack the part of the 4f electrons that are held in the core.", "An instability between the calculated wavevectors could be missed, as could a weak one to a uniform strain.", "The Debye temperature is that of a Debye spectrum with the same mean frequency, and can lie far from the usual one, which rests on the sound waves.", "The dispersion's lines are in the reciprocal axes of the conventional cell, and run from Γ up to the wave that doubles the primitive cell. A point with * is interpolated, which is least sure for the lowest branches, and can make a real mode imaginary. At ζ = 0 the longitudinal modes have their shift for that direction.", "Our tests of these vibrations against measurement had no crystal with a partly filled 4f shell in the core.", "The remaining notes are on the crystal's structure and ground state.", "Tb is calculated as trivalent, with its 4f electrons held in the core, so their moment and levels are left out. Its PAW file is pslibrary's, regenerated with an added f projector that was set by agreement with VASP.", "r²SCAN puts Cu's and Ag's filled d levels too high, so such a compound's gap is typically 0.6 to 1.1 eV too narrow, and can close."], "values": {"has_imaginary_modes": false, "highest_frequency_cm-1": 574, "optical_frequencies_at_gamma_cm-1": [50, 72, 78, 78, 79, 79, 86, 86, 87, 89, 101, 105, 105, 107, 107, 119, 119, 127, 131, 131, 138, 138, 141, 153, 156, 156, 173, 176, 176, 176, 186, 186, 200, 200, 214, 221, 223, 223, 230, 230, 233, 233, 244, 252, 259, 259, 266, 266, 270, 294, 295, 295, 306, 306, 306, 312, 325, 333, 333, 337, 337, 400, 402, 503, 503, 521, 521, 555, 561], "highest_longitudinal_frequency_at_gamma_cm-1": 574, "frequencies_at_zone_boundary_cm-1": {"M": [45, 45, 50, 52, 72, 73, 77, 79, 80, 86, 88, 91, 91, 96, 96, 101, 102, 103, 111, 121, 124, 130, 132, 137, 138, 146, 156, 161, 164, 169, 171, 175, 181, 189, 191, 195, 196, 214, 220, 226, 226, 228, 230, 234, 235, 245, 252, 259, 260, 266, 281, 287, 291, 292, 300, 305, 308, 309, 320, 326, 332, 334, 335, 337, 401, 401, 503, 514, 522, 524, 557, 559], "A": [65, 65, 65, 65, 72, 72, 74, 74, 79, 79, 88, 88, 96, 96, 114, 114, 114, 114, 121, 121, 121, 121, 125, 125, 142, 142, 148, 148, 180, 180, 180, 180, 194, 194, 196, 196, 211, 211, 215, 215, 238, 238, 239, 239, 244, 244, 259, 259, 261, 261, 272, 272, 291, 291, 299, 299, 309, 309, 318, 318, 333, 333, 333, 333, 407, 407, 513, 513, 513, 513, 572, 572], "L": [66, 66, 68, 68, 73, 73, 75, 75, 83, 83, 89, 89, 92, 92, 108, 108, 116, 116, 122, 122, 123, 123, 128, 128, 143, 143, 145, 145, 178, 178, 180, 180, 190, 190, 201, 201, 214, 214, 220, 220, 229, 229, 238, 238, 245, 245, 254, 254, 269, 269, 272, 272, 291, 291, 297, 297, 307, 307, 322, 322, 332, 332, 335, 335, 407, 407, 513, 513, 514, 514, 570, 570]}, "dispersion_cm-1": {"(ζ, 0, 0)": {"ζ = 0": [0, 0, 0, 50, 72, 77, 78, 79, 79, 87, 87, 87, 89, 101, 105, 106, 107, 107, 119, 119, 127, 131, 132, 138, 141, 153, 156, 156, 156, 173, 176, 176, 180, 186, 186, 200, 200, 214, 221, 223, 223, 231, 231, 233, 235, 245, 252, 259, 266, 266, 270, 294, 295, 295, 297, 306, 306, 309, 312, 325, 333, 333, 337, 337, 400, 401, 503, 519, 521, 521, 555, 561], "ζ = 1/4*": [26, 28, 46, 52, 68, 74, 75, 80, 80, 85, 86, 88, 93, 99, 101, 103, 103, 106, 120, 121, 123, 130, 132, 137, 140, 150, 155, 157, 162, 171, 173, 176, 180, 187, 189, 197, 198, 214, 220, 224, 225, 229, 230, 233, 235, 245, 252, 259, 262, 266, 275, 291, 293, 295, 298, 306, 307, 309, 316, 326, 332, 334, 336, 337, 400, 401, 503, 516, 521, 523, 556, 560], "ζ = 1/2": [45, 45, 50, 52, 72, 73, 77, 79, 80, 86, 88, 91, 91, 96, 96, 101, 102, 103, 111, 121, 124, 130, 132, 137, 138, 146, 156, 161, 164, 169, 171, 175, 181, 189, 191, 195, 196, 214, 220, 226, 226, 228, 230, 234, 235, 245, 252, 259, 260, 266, 281, 287, 291, 292, 300, 305, 308, 309, 320, 326, 332, 334, 335, 337, 401, 401, 503, 514, 522, 524, 557, 559]}, "(ζ, ζ, 0)": {"ζ = 0": [0, 0, 0, 50, 72, 77, 78, 79, 79, 87, 87, 87, 89, 101, 105, 106, 107, 107, 119, 119, 127, 131, 132, 138, 141, 153, 156, 156, 156, 173, 176, 176, 180, 186, 186, 200, 200, 214, 221, 223, 223, 231, 231, 233, 235, 245, 252, 259, 266, 266, 270, 294, 295, 295, 297, 306, 306, 309, 312, 325, 333, 333, 337, 337, 400, 401, 503, 519, 521, 521, 555, 561], "ζ = 1/3*": [47, 54, 59, 59, 61, 61, 75, 82, 82, 88, 90, 90, 91, 95, 95, 100, 103, 110, 110, 120, 124, 124, 136, 136, 136, 150, 150, 165, 165, 167, 170, 179, 179, 187, 193, 193, 197, 216, 216, 223, 228, 228, 233, 233, 234, 245, 252, 260, 262, 262, 284, 284, 286, 298, 298, 307, 307, 309, 320, 327, 332, 332, 336, 336, 401, 401, 503, 517, 517, 525, 558, 558], "ζ = 1/2": [45, 45, 50, 52, 72, 73, 77, 79, 80, 86, 88, 91, 91, 96, 96, 101, 102, 103, 111, 121, 124, 130, 132, 137, 138, 146, 156, 161, 164, 169, 171, 175, 181, 189, 191, 195, 196, 214, 220, 226, 226, 228, 230, 234, 235, 245, 252, 259, 260, 266, 281, 287, 291, 292, 300, 305, 308, 309, 320, 326, 332, 334, 335, 337, 401, 401, 503, 514, 522, 524, 557, 559]}, "(0, 0, ζ)": {"ζ = 0": [0, 0, 0, 52, 76, 77, 77, 79, 79, 87, 87, 87, 89, 101, 105, 105, 107, 107, 119, 119, 127, 131, 131, 138, 138, 145, 153, 156, 156, 176, 176, 176, 186, 186, 200, 200, 214, 217, 223, 223, 229, 231, 231, 233, 233, 248, 252, 259, 259, 266, 266, 270, 295, 295, 302, 306, 306, 306, 312, 329, 333, 333, 337, 337, 400, 402, 503, 503, 521, 521, 561, 574], "ζ = 1/4*": [38, 40, 59, 64, 73, 73, 73, 75, 83, 83, 84, 86, 90, 99, 109, 110, 110, 112, 118, 120, 127, 127, 128, 135, 143, 145, 149, 152, 169, 173, 182, 183, 184, 186, 192, 201, 212, 214, 215, 223, 230, 233, 234, 235, 243, 248, 252, 259, 264, 264, 267, 274, 293, 296, 299, 303, 304, 308, 314, 324, 333, 334, 335, 336, 403, 405, 506, 506, 518, 518, 565, 574], "ζ = 1/2": [65, 65, 65, 65, 72, 72, 74, 74, 79, 79, 88, 88, 96, 96, 114, 114, 114, 114, 121, 121, 121, 121, 125, 125, 142, 142, 148, 148, 180, 180, 180, 180, 194, 194, 196, 196, 211, 211, 215, 215, 238, 238, 239, 239, 244, 244, 259, 259, 261, 261, 272, 272, 291, 291, 299, 299, 309, 309, 318, 318, 333, 333, 333, 333, 407, 407, 513, 513, 513, 513, 572, 572]}}, "density_of_states": {"bin_width_cm-1": 40, "percent_of_modes": [1, 10, 15, 13, 11, 12, 10, 10, 8, 0, 3, 0, 5, 1, 2]}, "mean_frequency_cm-1": 221, "mean_frequency_by_element_cm-1": {"Tb": 102, "Cu": 149, "Si": 398, "S": 257}, "debye_temperature_of_the_mean_frequency_K": 424, "widest_gap_cm-1": 96, "branch_groups": [{"branches": 64, "range_cm-1": [0, 337], "kinetic_energy_percent": {"S": 59, "Tb": 28}}, {"branches": 2, "range_cm-1": [400, 407], "kinetic_energy_percent": {"S": 99}}, {"branches": 4, "range_cm-1": [503, 525], "kinetic_energy_percent": {"Si": 61, "S": 39}}, {"branches": 2, "range_cm-1": [555, 574], "kinetic_energy_percent": {"Si": 63, "S": 37}}], "zero_point_energy_meV_per_atom": 41.1, "vibrational_free_energy_meV_per_atom": {"50 K": 41, "100 K": 38, "200 K": 22, "298 K": -4, "600 K": -124, "1000 K": -341}, "vibrational_entropy_J_per_K_mol_atoms": {"50 K": 2.9, "100 K": 9.3, "200 K": 20.8, "298 K": 29.3, "600 K": 45.6, "1000 K": 58.1}, "isochoric_heat_capacity_J_per_K_mol_atoms": {"50 K": 5.9, "100 K": 13.0, "200 K": 19.8, "298 K": 22.2, "600 K": 24.2, "1000 K": 24.7}, "isochoric_specific_heat_at_298_K_J_per_g_K": 0.336, "mean_on_site_force_constant_N_per_m": {"Tb": 117, "Cu": 112, "Si": 313, "S": 144}, "rms_displacement_along_one_axis_at_298_K_Å": {"Tb": 0.084, "Cu": 0.103, "Si": 0.078, "S": 0.085}, "rms_displacement_along_one_axis_at_0_K_Å": {"Tb": 0.035, "Cu": 0.048, "Si": 0.046, "S": 0.05}, "rms_displacement_by_axis_at_298_K_Å": {"Tb": {"c": 0.089, "perpendicular to c": 0.082}, "Cu": {"c": 0.129, "perpendicular to c": 0.087}, "Si": {"c": 0.072, "perpendicular to c": 0.081}, "S": {"c": 0.088, "perpendicular to c": 0.084}}}, "structure": {"cell": {"a": 9.91, "c": 5.696}, "sites": [["Tb", "6c", 0.128, 0.3572, 0], ["Cu", "2a", 0, 0, 0.4608], ["Si", "2b", "1/3", "2/3", 0.589], ["S", "2b", "1/3", "2/3", 0.2205], ["S", "6c", 0.0928, 0.256, 0.4751], ["S", "6c", 0.1076, 0.5842, 0.7367]], "relaxed_in": "r²SCAN", "starting_structure": "a calculated one from the Materials Project"}, "ground_state": {"method": "r²SCAN", "program": "our DFT code", "energy_above_hull_meV_per_atom": 0, "magnetic_order_without_4f_moments": "none"}, "notes_on_the_results": {"notes": ["The zone's boundary is listed only where a wave doubles the cell. The softest mode there has 70% of its kinetic energy on Tb and 20% on S, and moves the atoms mostly perpendicular to c. Tb moves furthest."]}, "run_times": {"this_property": ["Our DFT code, r²SCAN single point (24 atoms, 72 k-points): 56 s on 4 vCPUs (AMD EPYC).", "Our DFT code, r²SCAN single point, 108 runs: from 25 s (24 atoms, 72 k-points) to 1.7 min (48 atoms, 36 k-points) on 16 vCPUs (AMD EPYC), summing to 1.9 h.", "Our DFT code, r²SCAN DFPT permittivity and Born charges with their ground state (24 atoms, 45 k-points, 288-point k-mesh for the field's response in a reduced basis): 9.8 min on 16 vCPUs (AMD EPYC).", "phonopy, phonon spectrum and thermal properties from given force constants (24 atoms): 5 s on 4 vCPUs (AMD EPYC).", "phonopy, phonon density of states from given force constants (24 atoms): 3 s on 4 vCPUs (AMD EPYC).", "phonopy, phonon dispersion from given force constants (24 atoms): 2 s on 4 vCPUs (AMD EPYC).", "Together these used 32 vCPU-hours."]}}